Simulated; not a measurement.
{"formula": "RbSmO2", "space_group": "R-3m", "property": "point defect", "of": {"defect": "interstitial Rb"}, "method": {"name": "HSE06 supercell at one k-point, with the atoms held where r²SCAN left them after a search in PBEsol, and corrected for its size", "program": "VASP 6.6.1, with our DFT code for the band gap and the permittivities, and pydefect 0.10.1 for the correction"}, "notes": ["Charges from +1 to −1 were calculated, in a supercell of 48 atoms whose images lie 9.9 Å apart. There, at one mean-value k-point, away from Γ, VASP relaxed six defect structures with PBEsol, and then, with r²SCAN, the best at each charge that the defect held. A relaxation stops, often at its first step in the second functional, once it is predicted to gain under 4 meV more in the first or 8 meV in the second, and that gain is counted. One that runs out of steps may have up to 50 meV left. The size correction (after Kumagai and Oba) uses a static permittivity of 10.3 to 19.0 by axis.", "Only its likeliest places were calculated, so a lower one may have been missed. Only the nearest neighbours are listed, so longer bonds may be left out.", "The remaining notes are on the crystal's structure and ground state.", "Sm is calculated as trivalent, with its 4f electrons held in the core, so their moment and levels are left out. Its PAW file is pslibrary's, regenerated with an added f projector that was set by agreement with VASP.", "Sm's empty 4f level may really lie below the conduction band, and narrow the gap.", "The gap in r²SCAN is usually too narrow, unless a real 4f level lies inside it."], "caution": "Some of these results are doubtful; see the notes after them.", "structure": {"cell": {"a": 3.582, "c": 19.619}, "sites": [["Rb", "3a", 0, 0, 0], ["Sm", "3b", 0, 0, 0.5], ["O", "6c", 0, 0, 0.2267]], "relaxed_in": "r²SCAN", "starting_structure": "a measured one from the Crystallography Open Database"}, "values": {"host_band_gap_eV": 4.93, "stable_charges": [1, 0], "further_charges_may_be_stable": true, "transition_levels": [{"charges": "+1/0", "above_valence_band_eV": 4.9, "below_conduction_band_eV": 0.03, "kind": "shallow donor"}]}, "ground_state": {"method": "r²SCAN", "program": "our DFT code", "energy_above_hull_meV_per_atom": 0, "magnetic_order_without_4f_moments": "none"}, "notes_on_the_results": {"notes": ["VASP then ran HSE06 on two of the defect's structures and on the perfect cell, with the atoms held. Those are the states that were stable in r²SCAN or might become so, and the hybrid hasn't tested any other charge. The valence-band top is the perfect cell's highest level, moved by r²SCAN's step from its k-point to the true top, and the gap of 4.9 eV is HSE06's by our DFT code. The 4f electrons of Sm are held in the core, so any band edge, level or trapping that they would bring is left out.", "As the Fermi level rises through the gap, the defect's charge goes from +1 to 0. (+1/0) is shallow: no deeper state of its electron was found, and a hydrogen-like model with a calculated band mass of 0.59 free-electron masses binds it by roughly 0.034 eV. No negative state was found to be stable in the gap (but no starting structure put a second electron into the first one's distortion).", "Counting from the valence-band top, the study from r²SCAN's energies, in the same gap, has (+1/0) at 4.66 eV. That study's energy at a charge of 0 isn't plain r²SCAN's, whose self-interaction tends to spread a carrier. The trapped electron's energy is taken from its orbital, as calculated in the same structure without that carrier. Not all of that study's levels are settled.", "At a charge of +1, it has 4 O at 2.62 to 2.70 Å, 3 Rb at 2.85 Å and 1 Sm at 3.02 Å, and 3 Rb atoms have moved 0.7 to 0.8 Å away from it.", "A shallow level's depth isn't the hybrid's own, since the model takes its mass and permittivity from the study in r²SCAN. HSE06 often makes so wide a gap too narrow, by a few tenths of an eV or, in the widest, by over 2 eV, so levels may lie further from one edge or both than is given, and one just inside the true gap may be missed.", "Another form of this crystal is 1 meV per atom lower, so this one may be unstable to a distortion that this supercell can't hold."], "on_the_method": {"known_error": "This sort of defect wasn't checked systematically, but donors' levels deeper than 0.1 eV were 0.3 eV from measured ones on average, and anion vacancies' 0.5 eV."}}, "run_times": {"this_property": ["Our DFT code, r²SCAN single point (4 atoms, 196 k-points): 5 s on 4 vCPUs (Intel Xeon).", "Our DFT code, HSE06 single point with band energies (4 atoms, 81 k-points, bands at 3 k-points): 22 s on 16 vCPUs (Intel Xeon).", "Our DFT code, r²SCAN single point with band energies (4 atoms, 256 k-points, bands at 4 k-points): 4 s on 4 vCPUs (Intel Xeon).", "Our DFT code, r²SCAN DFPT Γ-point phonons, permittivity and Born charges with their ground state (4 atoms, 196 k-points, 256-point k-mesh for the field's response in a reduced basis, 672-point k-mesh for the sum of the electric susceptibility): 3.6 min on 4 vCPUs (Intel Xeon).", "pydefect, finite-size charge corrections, 10 runs: 2 s each on 4 vCPUs (Intel Xeon), summing to 20 s.", "Its runs, timed or not, include those on the perfect crystal, and the semilocal search for the defect's structures."]}}